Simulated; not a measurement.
{"formula": "LiB3O5", "space_group": "Pna2_1", "property": "band gap", "method": {"name": "HSE06, without phonons or spin–orbit coupling, but for the values that name the coupling", "program": "dft"}, "values": {"band_gap_eV": 8.35, "gap_type": "direct", "valence_top_at": "Γ", "conduction_bottom_at": "Γ", "least_direct_gap_eV": 8.35, "band_gap_with_spin_orbit_eV": 8.35}, "measured": ["Measured: band gap 7.78 eV (298 K, direct).", "Measured: band gap 7.75 eV (298 K, direct).", "Measured: optical gap 8.0 eV (single crystal, absorption edge at 155 nm)."], "structure": {"cell": {"a": 8.383, "b": 7.346, "c": 5.188}, "sites": [["Li", "4a", 0.0826, 0.0685, 0], ["B", "4a", 0.0093, 0.6647, 0.1368], ["B", "4a", 0.1575, 0.7486, 0.7591], ["B", "4a", 0.195, 0.4422, 0.9407], ["O", "4a", 0.0589, 0.7986, 0.963], ["O", "4a", 0.0854, 0.5033, 0.1412], ["O", "4a", 0.1164, 0.2941, 0.7934], ["O", "4a", 0.1601, 0.8733, 0.5637], ["O", "4a", 0.2405, 0.5901, 0.7596]], "relaxed_in": "r²SCAN", "starting_structure": "a measured one from the Crystallography Open Database"}, "ground_state": {"method": "r²SCAN", "program": "dft", "energy_above_hull_meV_per_atom": 0, "band_gap_eV": 7.17, "magnetic_order": "none"}, "notes_on_the_results": {"notes": ["Spin–orbit coupling doesn't change the gap in r²SCAN on this structure, and so is taken not to change HSE06's."], "on_the_method": {"known_error": "In our tests on 19 crystals other than halides to which it gave over 6 eV, HSE06 missed the measured gap, mostly an edge of absorption, by 0.65 eV on average, and was usually too narrow."}}, "run_times": {"this_property": ["HSE06 single point with band energies (36 atoms, 24 k-points, bands at 4 k-points): 36 s on 16 vCPUs (AMD EPYC).", "r²SCAN+SOC single point with band energies (36 atoms, 45 k-points, with a search for the band edges over many further k-points): 83 s on 16 vCPUs (AMD EPYC).", "Together these used 32 vCPU-minutes.", "Of these, the runs added for a study of the band edges with spin–orbit coupling (methods run: r²SCAN+SOC) used 22 vCPU-minutes.", "A calculation may also rest on runs that weren't added for it."]}}